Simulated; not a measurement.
{"formula": "Nb3SeICl6", "space_group": "P3m1", "property": "relaxed structure and formation energy", "method": {"name": "r²SCAN+rVV10", "program": "dft", "known_error": "On layered crystals in our tests, it missed measured formation enthalpies by 0.08 eV per atom and volumes by 1.9% on average. Its competing phases and elements may have used any of our builds. Put on one zero, their energies agreed within 0.13 meV per atom in nine of ten, but about one magnetic run in fifty ended in another state."}, "notes": ["A learned potential took the relaxation's first steps, and DFT finished it. No distortion of lower symmetry was looked for, except any that an order of spins or orbitals brings, so the crystal may be unstable against one.", "The values with spin–orbit coupling rest on a further run, with no atom moved. All the others leave it out.", "The hull is built from a list of measured and predicted phases of these elements, in the same method. Most of those were relaxed by a learned potential and then loosely by DFT, which in a few left the potential's cell as it was.", "In our tests the cohesive energies of 22 transition metals missed by 0.4 eV per atom on average, and a compound carries its elements' errors in proportion.", "A label such as Cl1 counts that element's sites, in the structure's order.", "The formation energy is relative to bcc Nb, trigonal Se, solid I₂ and Cl₂ molecules.", "Our list of phases has no other structure of this formula, so none was compared."], "caution": "Some of these results are doubtful; see the notes after them.", "values": {"formation_energy_eV_per_atom": -1.487, "energy_above_hull_meV_per_atom": 7, "cohesive_energy_eV_per_atom": 4.43, "band_gap_eV": 0.94, "gap_is_direct": true, "least_direct_gap_eV": 0.94, "density_g_per_cm3": 4.34, "volume_Å3_per_atom": 24.25, "magnetic_order": "none", "formation_energy_with_spin_orbit_eV_per_atom": -1.484, "band_gap_with_spin_orbit_eV": 0.94, "least_direct_gap_with_spin_orbit_eV": 0.94, "dimensions_of_bonding": 2, "is_polar": true, "nearest_neighbours_Å": {"Nb–Cl": 2.41, "Nb–Se": 2.53, "Nb–I": 2.96}, "neighbours": {"Nb": "4 Cl (2 at 2.41 and 2 at 2.56 Å), 1 Se at 2.53 Å, 2 Nb at 2.86 Å and 1 I at 2.96 Å [NbCl₄SeI octahedron, angles 81 to 108°]", "Se": "3 Nb at 2.53 Å", "I": "3 Nb at 2.96 Å", "Cl1": "2 Nb at 2.56 Å (107° apart)", "Cl2": "2 Nb at 2.41 Å (73° apart)"}, "lowest_mixture_of_other_formulas": [{"formula": "Nb3SeCl7", "space_group": "P-3m1", "share_of_atoms": 0.857, "formation_energy_eV_per_atom": -1.62, "structure_is_by_analogy": true}, {"formula": "Nb3SeI7", "space_group": "P3m1", "share_of_atoms": 0.143, "formation_energy_eV_per_atom": -0.741, "structure_is_by_analogy": true}], "energy_above_that_mixture_meV_per_atom": 7}, "structure": {"cell": {"a": 6.973, "c": 6.335}, "sites": [["Nb", "3d", 0.1368, 0.8632, 0], ["Se", "1a", 0, 0, 0.3019], ["I", "1b", "1/3", "2/3", 0.7212], ["Cl", "3d", 0.499, 0.501, 0.2023], ["Cl", "3d", 0.8351, 0.1649, 0.756]], "relaxed_in": "r²SCAN+rVV10", "before_relaxation": {"source": "a calculated one, made by putting other elements into a structure from the Materials Project or the Crystallography Open Database and relaxing it with the learned potential PET-OMat", "space_group": "P3m1", "cell": {"a": 7.102, "c": 6.912}, "sites": [["Nb", "3d", 0.1365, 0.8635, 0], ["Se", "1a", 0, 0, 0.2782], ["I", "1b", "1/3", "2/3", 0.7454], ["Cl", "3d", 0.4967, 0.5033, 0.183], ["Cl", "3d", 0.8388, 0.1612, 0.7722]]}}, "notes_on_the_results": {"notes": ["Through its 1 Se, 1 I and 4 Cl, Nb shares edges with 4 Nb.", "The strongest bonds, judged by their lengths, form layers, and the shortest contact between those is Se–Cl at 3.50 Å.", "No lower state came from starting with parallel or opposed spins.", "The band gap is direct, at M.", "At its size, the gap in r²SCAN+rVV10 is typically 20 to 40% too narrow, by our tests, and can be under half the real one."]}, "run_times": {"relaxation_and_ground_state": ["The learned potential PET-MAD, first guess at the structure, which DFT may not use (11 atoms): 13 s on 4 vCPUs (AMD EPYC).", "r²SCAN+rVV10 single point, 5 runs (11 atoms): from 9 s (48 k-points, light settings) to 50 s (48 k-points, spin-polarised) on 4 vCPUs (Intel Xeon), summing to 2.3 min.", "r²SCAN+rVV10 relaxation, 2 runs (11 atoms): 8 s (162 k-points, 2 steps) and 9 s (80 k-points, 8 steps) on 16 vCPUs (AMD EPYC).", "r²SCAN+rVV10 single point with band energies (11 atoms, 5×5×5 k-mesh, bands at 75 k-points): 11 s on 16 vCPUs (AMD EPYC).", "r²SCAN+rVV10 single point with band energies (11 atoms, 5×5×5 k-mesh, bands at 25 k-points): 18 s on 4 vCPUs (Intel Xeon).", "r²SCAN+rVV10+SOC single point with band energies (11 atoms, 48 k-points, bands at 9 k-points): 11 s on 16 vCPUs (AMD EPYC).", "Together these used 22 vCPU-minutes."]}}